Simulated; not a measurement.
{"formula": "Au8Zn3Ga2", "space_group": "Cmmm", "property": "electric field gradients and quadrupole couplings", "method": {"name": "r²SCAN", "program": "dft", "known_error": "These runs use's own PAW data, which differ from the ground state's."}, "notes": ["The gradients are for atoms at rest. Vzz is the tensor's principal value of largest size. A coupling is the size of eQVzz/h, for the isotope's tabulated quadrupole moment Q (Stone, IAEA, INDC(NDS)-0833, 2021). A site's number counts its element's sites in the structure's order.", "Spin–orbit coupling is left out, which can move the gradients at and beside Au. In our tests it moved some heavy elements' by next to nothing, and Bi's in Bi₂Se₃ by over half."], "caution": "Some of these results are doubtful; see the notes after them.", "values": {"sites": {"Au1": {"Vzz_1e21_V_per_m2": -9.28, "asymmetry": 0.29, "Vzz_axis": "along b (towards a neighbouring Au)", "isotope": "197Au", "quadrupole_coupling_size_MHz": 123, "highest_NQR_line_MHz": 62.2}, "Au2": {"Vzz_1e21_V_per_m2": 7.11, "asymmetry": 0.51, "Vzz_axis": "along a", "isotope": "197Au", "quadrupole_coupling_size_MHz": 94.1, "highest_NQR_line_MHz": 49.0}, "Au3": {"Vzz_1e21_V_per_m2": -8.96, "asymmetry": 0.52, "isotope": "197Au", "quadrupole_coupling_size_MHz": 119, "highest_NQR_line_MHz": 61.9}, "Zn1": {"Vzz_1e21_V_per_m2": -1.69, "asymmetry": 0.67, "isotope": "67Zn", "quadrupole_coupling_size_MHz": 4.99, "highest_NQR_line_MHz": 1.39}, "Zn2": {"Vzz_1e21_V_per_m2": 1.09, "asymmetry": 0.32, "isotope": "67Zn", "quadrupole_coupling_size_MHz": 3.22, "highest_NQR_line_MHz": 0.946}, "Ga": {"Vzz_1e21_V_per_m2": 2.25, "asymmetry": 0.08, "isotope": "69Ga", "quadrupole_coupling_size_MHz": 9.31, "highest_NQR_line_MHz": 4.66}}}, "structure": {"cell": {"a": 8.796, "b": 12.071, "c": 4.362}, "sites": [["Au", "4i", 0, 0.1169, 0], ["Au", "4i", 0, 0.3623, 0], ["Au", "8q", 0.2476, 0.3729, 0.5], ["Zn", "2c", 0.5, 0, 0.5], ["Zn", "4g", 0.2541, 0, 0], ["Ga", "4j", 0, 0.2386, 0.5]], "relaxed_in": "r²SCAN", "starting_structure": "a calculated one from the Alexandria database"}, "ground_state": {"method": "r²SCAN", "program": "dft", "energy_above_hull_meV_per_atom": 52, "magnetic_order": "none"}, "notes_on_the_results": {"notes": ["At Au1, a coarser mesh of k-points changes the gradient by 5%.", "At Au2, a coarser mesh of k-points changes the gradient by 15%.", "At Au3, a coarser mesh of k-points changes the gradient by 10%.", "By Löwdin's projections in the DFT code, Au1's d orbitals hold 9.72 electrons, and dxy + dx²−y² − (dxz + dyz)/2 − dz² is +0.02, with z along the axis of Vzz; Au2's d orbitals hold 9.73 electrons, and dxy + dx²−y² − (dxz + dyz)/2 − dz² is −0.06, with z along the axis of Vzz; Au3's d orbitals hold 9.73 electrons, and dxy + dx²−y² − (dxz + dyz)/2 − dz² is +0.04, with z along the axis of Vzz. These counts move charge from anions to cations, so they compare only between sites with like neighbours, and to about 0.03 electron. A positive imbalance makes Vzz more positive, but uneven p orbitals, which aren't counted, often outweigh it.", "The gradient at Au1, Au2 and Au3 is less sure than the known error says. Those of linear gold(I) were 11 to 38% too small, and those of square-planar gold(III) up to 1.9 mm/s off, most of all where the measured one is near zero.", "At Zn1, Zn2 and Ga, a coarser mesh of k-points may change the gradient by up to a quarter, or by 0.04 × 10²¹ V/m² where it is small.", "The remaining notes are on the crystal's structure and ground state.", "The crystal's relaxation began in space group P2/m with 13 atoms in the primitive cell, and ended within 0.03 Å of the higher symmetry of space group Cmmm."]}, "run_times": {"this_property": ["r²SCAN single point with electric field gradients (13 atoms, 864 k-points): 88 s on 16 vCPUs (Intel Xeon).", "r²SCAN single point with electric field gradients on a coarser k-mesh as a check (13 atoms, 384 k-points): 1.8 min on 4 vCPUs (Intel Xeon).", "r²SCAN single point (13 atoms, 384 k-points): 16 s on 16 vCPUs (AMD EPYC).", "Together these used 35 vCPU-minutes."]}}